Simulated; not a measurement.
{"formula": "Li2Sr2Nb4O13", "space_group": "I4/mmm", "property": "spin–orbit splittings at the band edges", "method": {"name": "r²SCAN with spin–orbit coupling", "program": "dft", "known_error": "In our tests on 11 semiconductors with no atom heavier than tellurium, r²SCAN's split-off energies were typically 5% under the measured ones (in Carrier and Wei, arXiv:cond-mat/0403409), while its gaps are usually too narrow, and its spin splittings have had only one test against measurement (Sakano et al., arXiv:1205.3005)."}, "notes": ["The bands, and so the gap, were made self-consistent with spin–orbit coupling, with no atom moved.", "The crystal has an inversion, which with time reversal keeps every level twofold, so no band's spins are split.", "Coordinates of k are in the reciprocal axes of the conventional cell.", "The remaining notes are on the crystal's structure and ground state.", "The gap in r²SCAN is typically 20 to 30% too narrow, by our tests."], "structure": {"cell": {"a": 3.947, "c": 34.02}, "sites": [["Li", "4d", 0, 0.5, 0.25], ["Sr", "4e", 0, 0, 0.3831], ["Nb", "4e", 0, 0, 0.0562], ["Nb", "4e", 0, 0, 0.1789], ["O", "2a", 0, 0, 0], ["O", "4e", 0, 0, 0.117], ["O", "4e", 0, 0, 0.2338], ["O", "8g", 0, 0.5, 0.0626], ["O", "8g", 0, 0.5, 0.1732]], "relaxed_in": "r²SCAN", "starting_structure": "a calculated one from the Materials Project"}, "values": {"r²SCAN_gap_without_the_coupling_eV": 1.99, "r²SCAN_gap_with_the_coupling_eV": 1.99, "valence_top_at": "near k = (0.5, 0.5, 0.01)", "conduction_bottom_at": "Γ", "valence_spin_splitting_meV": 0, "valence_spin_splitting_coefficient_α_eV_Å": 0, "conduction_spin_splitting_meV": 0, "conduction_spin_splitting_coefficient_α_eV_Å": 0}, "ground_state": {"method": "r²SCAN", "program": "dft", "energy_above_hull_meV_per_atom": 24, "magnetic_order": "none"}, "notes_on_the_results": {"notes": ["Without the coupling, neither edge is a threefold level that lies clear of the other bands, so no split-off energy is given."]}, "run_times": {"this_property": ["r²SCAN+SOC single point with band energies (21 atoms, 49 k-points, with a search for the band edges over many further k-points): 22 s on 16 vCPUs (Intel Xeon)."]}}